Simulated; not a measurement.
{"formula": "Y2C", "space_group": "P-3m1", "property": "surface energy and work function", "of": {"face": "(0 0 0 1)", "termination": "Y, with C at 1.35 Å beneath it as cut"}, "method": {"name": "r²SCAN+rVV10 on a slab", "program": "dft", "known_error": "In our r²SCAN tests on four faces of Fe and Ni, work functions were 0.25 to 1.0 eV too low, and Fe's mean surface energy matched measurement; other magnets' are untested."}, "notes": ["The slab was started in the crystal's magnetic order, and no other was tried at the face.", "The surface stress is rough: in our test on one face of a metal, it went from 0.8 to 1.9 N/m with the mesh and the thickness.", "Layers, chains or molecules can stay where the learned potential left them, with forces under the limit, so the outer atoms' moves are unsure.", "The cut breaks no bond between nearest neighbours.", "The slab is bare and stoichiometric. A learned potential (PET-OMat) chose its cut and starting positions, from which r²SCAN+rVV10 relaxed it. A reconstruction may have been missed, and no other thickness was tried."], "caution": "The crystal's structure or ground state is in some doubt; see the notes after the results.", "values": {"surface_energy_J_per_m2": 0.87, "cleavage_energy_meV_per_A2": 108.6, "work_function_eV": 3.64, "tensile_surface_stress_averaged_over_directions_N_per_m": 0.1, "outer_atoms_move_out_from_slab_middle_A": {"Y": -0.09}}, "measured": ["Measured on Y2C (R-3m): work function 2.9 eV (polycrystal, photoelectron spectroscopy)."], "structure": {"cell": {"a": 3.615, "c": 6.159}, "sites": [["Y", "2d", "1/3", "2/3", 0.2186], ["C", "1a", 0, 0, 0]], "relaxed_in": "r²SCAN+rVV10", "starting_structure": "a calculated one from the Alexandria database", "slab": {"atoms": 6, "thickness_A": 12.3, "surface_cell": {"a": 3.61, "b": 3.61, "gamma": 120.0}}}, "ground_state": {"method": "r²SCAN+rVV10", "program": "dft", "energy_above_hull_meV_per_atom": 22, "magnetic_order": "antiferromagnetic"}, "notes_on_the_results": {"notes": ["The remaining notes are on the crystal's structure and ground state.", "The crystal lies 22 meV per atom above another structure of this formula, a measured one (COD 1531888) in space group R-3m.", "Only some starts reach its moments, and DFT often gives such a metal moments that the real one lacks, so this one's may not be real."]}, "run_times": {"this_property": ["The learned potential PET-OMat, first guess at the structure, which DFT may not use (6 atoms): 8 s on 4 vCPUs (AMD EPYC).", "The learned potential PET-OMat, screening and relaxations of candidate slabs (at most 96 atoms, 12 faces): 1.8 min on 16 vCPUs (AMD EPYC).", "r²SCAN+rVV10 relaxation in a fixed cell (6 atoms, 100 k-points, spin-polarised, cell with vacuum, 4 steps): 10 s on 16 vCPUs (AMD EPYC).", "r²SCAN+rVV10 single point (6 atoms, 225 k-points, spin-polarised, cell with vacuum): 26 s on 4 vCPUs (AMD EPYC).", "r²SCAN+rVV10 single point (6 atoms, 1,350 k-points, spin-polarised): 26 s on 16 vCPUs (Intel Xeon).", "Together these used 40 vCPU-minutes."]}}